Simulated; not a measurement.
{"formula": "CeZnAsO", "space_group": "P4/nmm", "property": "orbital make-up of the electronic states", "method": {"name": "r²SCAN, with Löwdin's projections of the states", "program": "our DFT code", "known_error": "In our tests on 61 crystals, our DFT code and VASP agreed within 0.05 eV on a centre and 1 point on a share nine times in ten, but another choice of orbitals often changes a share by 10 to 60% of itself, and typically moves a centre by 0.1 eV, or by 0.3 for an early metal's d and 0.7 for a metal's p."}, "notes": ["Our DFT code projects the states on free atoms' orbitals, made orthogonal by Löwdin's method, and our own script averages over energy, so counts and shares are approximate.", "A shell's centre is the mean energy of the middle 80% of its filled states, over all its element's atoms, and its marks are the means around their 10% and 90% points. Its count includes its share of the bonds, so a formally empty shell has one too.", "What a shell has below the lowest energy that is counted, as in the 2s bands of N, O and F, is left out, so its count can be short.", "In our tests against measurement (in arXiv:1505.05245 and arXiv:2007.11150), r²SCAN put the d states of Zn and Cd 1.6 to 3.2 eV too high.", "Energies are from the Fermi level, and states are counted down to −12 eV, or −17 for Zn 3d and As 4s. A shell may have gaps between its marks, so its centre is a mean and needn't be a level. Weight in a distant band can pull a mark far out, and the centre too.", "Densities of states are of both spins, and are converged to about 5%, except beside narrow peaks and in dips. Those at the Fermi level are averaged over about 0.1 eV, so beside a steep edge they take in its tail.", "The rest of the states lies in shells that aren't named, such as most elements' outer s, or in no orbital, as between the atoms. Most metals' empty p shells aren't projected on, so their neighbours' counts and shares take in part of that weight.", "The d shell of Ce is wide enough to take in part of the neighbours' states, so its weight in the filled states and at the Fermi level can be too high.", "These states are calculated without spin–orbit coupling, which would split Ce 4f.", "The remaining notes are on the crystal's structure and ground state.", "r²SCAN leaves the 4f electron of trivalent Ce at the Fermi level, which can make an insulator a metal. A partly filled 4f shell has several states in r²SCAN, and a calculation can end in one that is up to 0.1 eV per atom above the lowest.", "r²SCAN can give a metal moments that are too large, or that the real one lacks, and can choose the wrong order."], "caution": "Some of these results are doubtful; see the notes after them.", "structure": {"origin_choice": 2, "cell": {"a": 4.052, "c": 9.028}, "sites": [["Ce", "2c", 0.25, 0.25, 0.3668], ["Zn", "2a", 0.75, 0.25, 0], ["As", "2c", 0.25, 0.25, 0.8281], ["O", "2b", 0.75, 0.25, 0.5]], "relaxed_in": "r²SCAN", "starting_structure": "a calculated one from the Open Quantum Materials Database"}, "values": {"filled_shells": {"Ce 5d": {"electrons_per_atom": 1.3, "centre_eV": -5.04, "lower_mark_eV": -6.4, "upper_mark_eV": -2.7}, "Ce 4f": {"electrons_per_atom": 1.2, "centre_eV": -0.67, "lower_mark_eV": -4.3, "upper_mark_eV": -0.1}, "Zn 3d": {"electrons_per_atom": 10.0, "centre_eV": -8.35, "lower_mark_eV": -8.7, "upper_mark_eV": -8.0}, "As 4s": {"electrons_per_atom": 1.7, "centre_eV": -11.7, "lower_mark_eV": -12.7, "upper_mark_eV": -6.6}, "As 4p": {"electrons_per_atom": 4.4, "centre_eV": -3.52, "lower_mark_eV": -6.4, "upper_mark_eV": -1.8}, "O 2p": {"electrons_per_atom": 4.7, "centre_eV": -4.92, "lower_mark_eV": -5.7, "upper_mark_eV": -3.9}}, "states_at_the_fermi_level_per_eV_per_atom": 0.066, "mean_states_per_eV_per_atom_in_ranges_from_the_fermi_level": {"−1.5 to 0 eV": 0.21, "−0.3 to 0 eV": 0.75, "0 to 0.3 eV": 0.029, "0 to 1.5 eV": 1.03}, "shares_at_the_fermi_level_percent": {"Ce 4f": 88, "Ce 5d": 3, "As 4p": 3, "O 2p": 2, "the rest": 3}, "states_at_the_fermi_level_per_eV_per_atom_of_its_element": {"Ce 5d": 0.008, "Ce 4f": 0.23, "Zn 3d": 0.0, "As 4s": 0.001, "As 4p": 0.007, "O 2p": 0.006}}, "ground_state": {"method": "r²SCAN", "program": "our DFT code", "energy_above_hull_meV_per_atom": 0, "magnetic_order": "ferromagnetic", "kind_of_order_is_decided_in_this_method": false}, "notes_on_the_results": {"notes": ["Averaged over about 0.1 eV, the curve that gives the ranges' means has 0.140 at its own Fermi level, so the figures at the Fermi level depend much on how the states are smeared and sampled.", "Within 1.5 eV of the Fermi level the density of states, per eV and atom and averaged over about 0.1 eV, is highest (3.34) at the upper end of that range. Unaveraged, it is under 0.002, as in a gap or a very light band, from about −0.92 to −0.43 eV.", "The remaining notes are on the crystal's structure and ground state.", "The magnetic order is undecided, since the lowest states are too close to rank with confidence.", "A distortion to a lower symmetry shifts atoms by up to 0.02 Å, which is averaged out in the structure that is given.", "The ground state's bands, in r²SCAN, touch or overlap only slightly, and that functional can close a real gap."]}, "run_times": {"this_property": ["Our DFT code, r²SCAN single point with density of states (16 atoms, 180 k-points, 1,024-point k-mesh for the density of states, spin-polarised): 12 min on 16 vCPUs (Intel Xeon)."]}}